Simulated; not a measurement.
{"formula": "ZrRhP", "space_group": "Pnma", "property": "phonon-limited electrical resistivity", "method": {"name": "An attempt at harmonic phonons and their coupling to the electrons by linear response in r²SCAN, without spin–orbit coupling, and then at the Boltzmann equation, whose result our own script scales to the converged plasma energy", "program": "dft", "known_error": "In our tests it gave 0.35 to 1.6 times the measured resistivities of 37 compounds, and typically 0.85 times. Those runs had passed the checks that this one failed."}, "notes": ["The DFT code relaxed the crystal again in r²SCAN, where its volume is the same. Linear response gave its harmonic phonons and their coupling to the electrons, on a mesh that stands for a supercell 11 Å wide. The electrons' smearing of 0.4 eV, with which the phonons were calculated, can hide a weak charge-density wave. For the sums over the Fermi surface, the phonons and their coupling were interpolated onto a much denser mesh."], "caution": "Some of these results are doubtful; see the notes after them.", "structure": {"cell": {"a": 6.517, "b": 3.799, "c": 7.407}, "sites": [["Zr", "4c", 0.0267, 0.25, 0.1807], ["Rh", "4c", 0.1436, 0.25, 0.5626], ["P", "4c", 0.2605, 0.25, 0.878]], "relaxed_in": "r²SCAN", "starting_structure": "a calculated one from the Materials Project"}, "values": {"resistivity_300K_microohm_cm": null}, "ground_state": {"method": "r²SCAN", "program": "dft", "energy_above_hull_meV_per_atom": 0, "magnetic_order": "none"}, "notes_on_the_results": {"notes": ["No value is given. It is a semimetal or a poor metal, with a plasma energy of 0.9 eV in r²SCAN, whose few carriers depend too much on the functional and the mesh.", "The run's numbers follow all the same. They may be far off.", "By the Boltzmann equation, phonons give a perfect crystal 79.5 μΩ cm at 300 K, as the inverse of its mean conductivity. It is 74.5 along a, 85.9 along b and 78.8 along c.", "Carriers, in r²SCAN: a plasma energy of 0.90 eV, 0.07 states per eV per atom at the Fermi level, and a root mean square speed of 0.26 × 10⁶ m/s. The plasma energy is a root mean square over directions. It is 0.900 along a, 0.863 along b and 0.946 along c.", "Scattering: λ = 0.08, and λ_tr = 0.08 with each collision counted by how much it turns the current. Half of λ_tr comes from phonons under 19.8 meV. The lifetime, by Drude's formula, is 75.4 fs.", "In μΩ cm, the resistivity is 1207 λ_tr over the square of the plasma energy in eV, times 0.93 for how fully 300 K excites the phonons, and times 0.74 for the rest: the current favours the states that scatter least, and the bands change within kT of the Fermi level. With only the temperature and the phonons' excitation changed, as in Ziman's formula, it rises by 0.380% per K at 300 K, and falls to 10.1 μΩ cm at 77 K, where that formula errs high. Half of the resistivity at 77 K comes from phonons under 17.6 meV.", "The mean free path, weighted by the current, is 30.1 nm. A square wire 8 nm wide along a, the best of three directions at right angles, would have 298 μΩ cm, if its walls scatter every electron diffusely. Wires in other directions may differ: in our two tests on cubic metals, they gave up to 7% more in NiAl, and about twice as much in ReO₃.", "By Drude's formula, the resistivity is scaled from the plasma energy on the Fermi surface's mesh to the converged one. The mean free path isn't scaled, and its change with the mesh isn't given. With an eighth of the points on the mesh for the Fermi surface, the resistivity comes out 13% higher, and changes by up to 17% along single directions, and the wire's differs by 14%. The density of states on the mesh for the Fermi surface is 4% below the converged one, so λ is probably about as much too low. The figure that is given for the states at the Fermi level is the converged one, and not the mesh's. The phonons' own mesh wasn't refined. At q = (0, 0, 0.5), q = (0, 0.5, 0), q = (0, 0.5, 0.5), q = (0.5, 0, 0.5), q = (0.5, 0.5, 0) and q = (0.5, 0.5, 0.5) in the reciprocal axes of the cell that is given, where a distortion would double the primitive cell, the phonons are merely interpolated, so an instability there could be missed.", "The remaining notes are on the crystal's structure and ground state.", "The ground state's bands, in r²SCAN, touch or overlap only slightly, and that functional can close a real gap."]}, "run_times": {"this_property": ["r²SCAN single point, 2 runs (12 atoms): 14 s (54 k-points) and 28 s (500 k-points) on 4 vCPUs (Intel Xeon).", "r²SCAN relaxation (12 atoms, 224 k-points, 2 steps): 11 s on 4 vCPUs (Intel Xeon 6975P-C).", "r²SCAN DFPT electron–phonon coupling with its ground state, Boltzmann resistivity and Eliashberg equations (12 atoms, 324 k-points, 12-point q-mesh, 6,144-point fine k- and q-mesh): 2.0 h on 60 vCPUs (Intel Xeon).", "Together these used 123 vCPU-hours."]}}